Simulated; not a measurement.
{"formula": "Fe2PuI8", "space_group": "C2/m", "property": "magnetic ordering temperature, exchange couplings and magnons", "method": {"name": "r²SCAN+U+rVV10 (U = 2.5 eV on Fe) fit to collinear orders' energies, with a classical Monte Carlo", "program": "The DFT code and UppASD 6.0.2", "known_error": "On oxides and fluorides with a U it was mostly too low, and came within a quarter of the measured ordering temperature for 7 of 9 in our first test but only 1 of 11 in a second, where it gave 0.1 to 2 times the measured one, and it was far too high for a ferromagnetic iodide."}, "notes": ["The couplings are from the energies of collinear orders, with the relaxed crystal held. 18 runs were made, in cells of up to 22 atoms. The k-meshes have 24 to 48 points.", "The Curie–Weiss temperature is much rougher than an ordering temperature, and can have the wrong sign where couplings compete.", "With the same couplings, quantum spins S would have mean-field and Curie–Weiss temperatures (S + 1)/S times as large as these classical ones.", "With a U the couplings and magnons may still be too strong. Classical spins order too low, which can hide that in the temperature.", "The remaining notes are on the crystal's structure and ground state.", "A partly filled 5f shell has several states in r²SCAN, and a calculation can end in one that is up to 0.1 eV per atom above the lowest, with another gap and another ranking of the magnetic orders.", "r²SCAN puts the filled 5f levels of plutonium too high and the empty ones too low, so the real gap may be much wider than r²SCAN's, as it was by 1.5 to 2 eV in our tests of three dioxides.", "r²SCAN+U+rVV10 can choose the wrong magnetic order, or give one to a crystal that really has none."], "caution": "Some of these results are doubtful; see the notes after them.", "values": {"neel_temperature_K": null}, "structure": {"cell": {"a": 14.76, "b": 8.581, "c": 6.911, "beta": 90.03}, "sites": [["Fe", "4i", 0.1724, 0, 0.6274], ["Pu", "2a", 0, 0, 0], ["I", "4i", 0.173, 0, 0.2393], ["I", "4i", 0.3368, 0, 0.7361], ["I", "8j", 0.0806, 0.2499, 0.7495]], "relaxed_in": "r²SCAN+U+rVV10 (U = 2.5 eV on Fe)", "starting_structure": "a calculated one from the Alexandria database"}, "ground_state": {"method": "r²SCAN+U+rVV10", "program": "dft", "energy_above_hull_meV_per_atom": 68, "magnetic_order": "antiferromagnetic"}, "notes_on_the_results": {"notes": ["Because of the f moments of Pu, none of the figures below is given as a value.", "They are fitted to E = −Σ J e·e over pairs of unit vectors, so a positive J favours parallel spins. There are 7 couplings, out to 7.0 Å, which take in those of longer bonds. Of the couplings, 4 are too small to tell from none, and taken as none. The fit misses the energies by 1.4 meV per spin, where those energies span 46 meV per spin. So large a misfit could hide weak couplings that matter, so the results are rough. The spins are Fe 4.0 and Pu 4.0 μB, by the orders' net moments. Spin–orbit coupling is left out, and the functional describes the f moments of Pu badly, so what follows may be far from the truth.", "The chief couplings in meV, each with the first atom's number of such neighbours and how their spins lie: Fe–Pu −28.1 (1 at 3.62 Å, opposed), +6.2 (1 at 5.03 Å, parallel), +1.3 (2 at 6.96 Å, parallel).", "All of one atom's couplings add up to: Fe +36.9, Pu +73.8 meV. In such a sum each counts as positive where it favours this order. In the model, parallel spins lie 38 meV per spin above this order, with the structure held.", "In the model this order is stable against every small turn, so no spiral, canting or other order lies lower.", "In a classical Monte Carlo (UppASD) it orders at 68 K, against 202 K in mean field. The Curie–Weiss temperature is −100 K for these classical spins.", "Magnons, by UppASD's linear spin-wave theory without anisotropy: their band is 32 meV wide, and long waves travel at 7.3 km/s in the fastest direction and 3.2 in the slowest.", "The remaining notes are on the crystal's structure and ground state.", "The crystal's relaxation moved far from the starting structure.", "The ground state's moments on plutonium are the spins alone, without the orbital moments that spin–orbit coupling brings. The real moments on plutonium, and their order, may be quite different, or they may vanish.", "The ground state's band edges weren't searched for again with spin–orbit coupling, so its gap with that may be too wide."]}, "run_times": {"this_property": ["r²SCAN+U+rVV10 single point, 17 runs (spin-polarised): from 57 s (11 atoms, 48 k-points) to 5.2 min (22 atoms, 24 k-points) on 16 vCPUs (Intel Xeon), summing to 48 min.", "UppASD, classical Heisenberg Monte Carlo temperature scan with the model's ground state and spin waves (6 spins and 16 couplings per cell, supercells of some thousands of spins): 25 s on 16 vCPUs (AMD EPYC).", "Together these used 13 vCPU-hours."]}}